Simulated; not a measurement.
{"formula": "ZnTa2O6", "space_group": "Imm2", "property": "Bader charges", "method": {"name": "r²SCAN, with Bader's analysis of the density", "program": "our DFT code", "known_error": "In our tests on over 100 crystals, our DFT code's and VASP's mean charges of an element differed by 0.01 e in the median, and by about 0.3 e at most, in perchlorates, where our DFT code's match a calculation with all the electrons."}, "notes": ["Sites are numbered by element in the order of the structure's list, and are given only where an element's atoms differ by 0.05 e or more.", "A Bader charge is not an oxidation state: in a salt it's usually smaller, and in an alloy it also counts how the atoms share the space.", "Our own script averages the atoms' charges, and gives any maximum of the density on a bond between two like atoms of a non-metal or metalloid to those atoms.", "The values leave out spin–orbit coupling.", "The remaining notes are on the crystal's structure and ground state.", "In a wide-gap oxide of Ti, V, Nb, Ta, Mo or W, the gap in r²SCAN is typically 0 to 15% below the measured edge of absorption, by our tests."], "values": {"mean_charges_e": {"Zn": 1.37, "Ta": 3.06, "O": -1.25}, "charges_of_unlike_sites_e": {"O1": -1.29, "O2": -1.19, "O3": -1.25}, "mean_basin_volumes_Å3": {"Zn": 9.4, "Ta": 9.1, "O": 13.4}}, "structure": {"cell": {"a": 5.625, "b": 7.483, "c": 5.152}, "sites": [["Zn", "2a", 0, 0, 0], ["Ta", "4d", 0, 0.2562, 0.468], ["O", "2a", 0, 0, 0.6196], ["O", "2b", 0, 0.5, 0.352], ["O", "8e", 0.2277, 0.1842, 0.1815]], "relaxed_in": "r²SCAN", "starting_structure": "a calculated one from the Alexandria database"}, "ground_state": {"method": "r²SCAN", "program": "our DFT code", "energy_above_hull_meV_per_atom": 47, "magnetic_order": "none"}, "notes_on_the_results": {"notes": ["The remaining notes are on the crystal's structure and ground state.", "The crystal lies 47 meV per atom above another structure of this formula, a measured one (COD 2002311) in space group Pbcn."]}, "run_times": {"this_property": ["Our DFT code, r²SCAN single point with Bader charges (9 atoms, 7×7×7 k-mesh): 19 s on 4 vCPUs (AMD EPYC)."]}}